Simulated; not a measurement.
{"formula": "Mg30MnNbO32", "space_group": "P4/mmm", "property": "magnetic ground state among collinear orders", "method": {"name": "r²SCAN+U (U = 1.7 eV on Mn)", "program": "dft", "known_error": "On oxides and halides with a U in our tests, it told rightly whether a magnet has a net moment or is an antiferromagnet in 158 of 184, missed measured ordered moments by 0.3 μB on average, and gave an order to 10 of 11 that really have none. Its competing phases and elements may have used any of our builds. Put on one zero, their energies agreed within 0.13 meV per atom in nine of ten, but about one magnetic run in fifty ended in another state."}, "notes": ["The moments are spins alone, and a site's is that within a sphere whose radius is about 0.4 of its atom's shortest bond. That holds only a third to three quarters of a 4d or 5d ion's spin.", "A label such as O1 counts that element's sites, in the structure's order."], "caution": "Some of these results are doubtful; see the notes after them.", "structure": {"cell": {"a": 8.465, "c": 8.464}, "sites": [["Mg", "1a", 0, 0, 0], ["Mg", "1c", 0.5, 0.5, 0], ["Mg", "2e", 0, 0.5, 0.5], ["Mg", "2f", 0, 0.5, 0], ["Mg", "4j", 0.2499, 0.2499, 0], ["Mg", "4k", 0.249, 0.249, 0.5], ["Mg", "8s", 0.2508, 0, 0.2488], ["Mg", "8t", 0.248, 0.5, 0.2479], ["Mn", "1b", 0, 0, 0.5], ["Nb", "1d", 0.5, 0.5, 0.5], ["O", "2g", 0, 0, 0.243], ["O", "2h", 0.5, 0.5, 0.2375], ["O", "4i", 0, 0.5, 0.2475], ["O", "4l", 0.2504, 0, 0], ["O", "4m", 0.2551, 0, 0.5], ["O", "4n", 0.2486, 0.5, 0], ["O", "4o", 0.2381, 0.5, 0.5], ["O", "8r", 0.25, 0.25, 0.2503]], "relaxed_in": "r²SCAN+U (U = 1.7 eV on Mn)", "starting_structure": "a calculated one from the Materials Project"}, "values": {"magnetic_order": "ferrimagnetic", "kind_of_order_is_decided_in_this_method": false, "net_moment_μB_per_formula_unit": 2.0, "magnetisation_T": 0.038, "site_moments_μB": {"Mn": 4.2, "Nb": -1.43, "O1": 0.04, "O2": -0.04, "O5": 0.04, "O7": -0.04}, "list_of_orders": [{"order": "spins opposed in all of the Mn–Nb pairs at 5.99 Å and all of the Mn–Mn pairs at 8.46 Å", "energy_meV_per_magnetic_atom": -2.5}, {"order": "the ground state's order (spins opposed in all of the Mn–Nb pairs at 5.99 Å and none of the Mn–Mn pairs at 8.46 Å)", "energy_meV_per_magnetic_atom": -2.5}, {"order": "spins opposed in half of the Mn–Nb pairs at 5.99 Å and all of the Mn–Mn pairs at 8.46 Å", "energy_meV_per_magnetic_atom": -1.3}, {"order": "parallel spins", "energy_meV_per_magnetic_atom": 0}]}, "ground_state": {"method": "r²SCAN+U", "program": "dft", "energy_above_hull_meV_per_atom": 56}, "notes_on_the_results": {"notes": ["By their coarse meshes of k-points, the list's energies can be several meV off.", "The lowest calculated mixture of competing phases rests on the fitted energy of Mn, with which that metal's compounds are usually off by 0.1 eV for each of its atoms, and seldom by over 0.3. Alloys and other metal-rich compounds of Mn are left out in r²SCAN+U, and one of them might lower the mixture.", "The magnetic order is undecided, since the lowest states are too close to rank with confidence. One of them has opposed spins and no net moment, and the values are for another. Spins are opposed in all of the Mn–Nb pairs at 5.99 Å and in none of the Mn–Mn pairs at 8.46 Å.", "This is the lowest state found from eight collinear starts. The list's distances and energies, per Mn or Nb atom, are from rougher runs with fewer k-points, on the structure relaxed from parallel spins. With the full k-points, and relaxed only where that promised a gain, this state lies 2.5 meV per Mn or Nb atom below parallel spins. Relaxing this order promised next to no gain, so its structure is the one to which the parallel start relaxed. The list leaves out further states, from −1.3 up.", "The crystal has moments on Nb, which has no U, and in our tests on such compounds the gap in r²SCAN+U was typically a third of HSE06's."]}}